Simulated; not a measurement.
{"formula": "Sc2Ru3Ga5", "space_group": "C2/c", "property": "Bader charges", "method": {"name": "r²SCAN, with Bader's analysis of the density", "program": "our DFT code", "known_error": "In our tests on over 100 crystals, our DFT code's and VASP's mean charges of an element differed by 0.01 e in the median, and by about 0.3 e at most, in perchlorates, where our DFT code's match a calculation with all the electrons."}, "notes": ["Sites are numbered by element in the order of the structure's list, and are given only where an element's atoms differ by 0.05 e or more.", "A Bader charge is not an oxidation state: in a salt it's usually smaller, and in an alloy it also counts how the atoms share the space.", "Our own script averages the atoms' charges, and gives any maximum of the density on a bond between two like atoms of a non-metal or metalloid to those atoms.", "Electrons between the atoms, as in an electride, count as an atom's unless the density has a maximum there."], "values": {"mean_charges_e": {"Sc": 1.55, "Ru": -0.95, "Ga": -0.05}, "charges_of_unlike_sites_e": {"Ru1": -0.69, "Ru2": -1.08, "Ga1": -0.05, "Ga2": -0.08, "Ga3": -0.02}, "mean_basin_volumes_Å3": {"Sc": 11.3, "Ru": 19.9, "Ga": 15.5}}, "structure": {"cell": {"a": 10.291, "b": 11.308, "c": 5.651, "beta": 103.7}, "sites": [["Sc", "8f", 0.1128, 0.211, 0.0991], ["Ru", "4e", 0, 0.4695, 0.25], ["Ru", "8f", 0.1718, 0.1327, 0.569], ["Ga", "4e", 0, 0.994, 0.25], ["Ga", "8f", 0.1164, 0.3405, 0.607], ["Ga", "8f", 0.2027, 0.4499, 0.0442]], "relaxed_in": "r²SCAN", "starting_structure": "a calculated one from the Alexandria database"}, "ground_state": {"method": "r²SCAN", "program": "our DFT code", "energy_above_hull_meV_per_atom": 72, "magnetic_order": "none"}, "run_times": {"this_property": ["Our DFT code, r²SCAN single point with Bader charges (20 atoms, 324 k-points): 95 s on 16 vCPUs (Intel Xeon)."]}}